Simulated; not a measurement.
{"formula": "La4SiPTe2", "space_group": "P2/m", "property": "Bader charges", "method": {"name": "r²SCAN+rVV10, with Bader's analysis of the density", "program": "our DFT code", "known_error": "In our tests on over 100 crystals, our DFT code's and VASP's mean charges of an element differed by 0.01 e in the median, and by about 0.3 e at most, in perchlorates, where our DFT code's match a calculation with all the electrons."}, "notes": ["A Bader charge is not an oxidation state: in a salt it's usually smaller, and in an alloy it also counts how the atoms share the space.", "Our own script averages the atoms' charges, and gives any maximum of the density on a bond between two like atoms of a non-metal or metalloid to those atoms.", "Electrons between the atoms, as in an electride, count as an atom's unless the density has a maximum there.", "The values leave out spin–orbit coupling."], "structure": {"cell": {"a": 7.645, "b": 4.42, "c": 7.864, "beta": 108.89}, "sites": [["La", "2m", 0.2607, 0, 0.7802], ["La", "2n", 0.2414, 0.5, 0.2228], ["Si", "1a", 0, 0, 0], ["P", "1e", 0.5, 0.5, 0], ["Te", "1f", 0, 0.5, 0.5], ["Te", "1g", 0.5, 0, 0.5]], "relaxed_in": "r²SCAN+rVV10", "starting_structure": "a calculated one from the Alexandria database"}, "values": {"mean_charges_e": {"La": 1.59, "Si": -1.91, "P": -1.82, "Te": -1.32}, "mean_basin_volumes_Å3": {"La": 23.9, "Si": 36.6, "P": 34.2, "Te": 42.6}}, "ground_state": {"method": "r²SCAN+rVV10", "program": "our DFT code", "energy_above_hull_meV_per_atom": 1, "magnetic_order": "none"}, "run_times": {"this_property": ["Our DFT code, r²SCAN+rVV10 single point with Bader charges (8 atoms, 378 k-points): 22 s on 16 vCPUs (AMD EPYC)."]}}